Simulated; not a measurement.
{"title": "Diffusion of Fe through hexagonal VN, by V vacancies", "series": ["Fe in conducting nitrides, on a metal's site", "Guests in hexagonal VN, on the V site"], "method": "Plane-wave PAW DFT in our DFT code, in a neutral periodic cell of the ideal crystal, of fixed size, at 0 K, with no zero-point energy or spin–orbit coupling. The learned potential PET-OMat-S 1.0 proposed starting structures, and gives none of the values. r²SCAN relaxed them with quicker settings: a 2×2×2 k-mesh, a smearing of 0.2 eV, coarser grids, larger cores for a host's late metals, and plane waves that fade out around 390 eV. r²SCAN's energies are single points at those structures, on a 6×6×6 mesh (interpolated from a coarser one) with that cutoff at 510 eV and a search for lower electronic and magnetic states, and are extrapolated from a smearing of 0.1 eV to none. PBEsol, RPBE and optB86b-vdW gave single points on the coarse mesh, with spin only where r²SCAN has moments and with those structures stretched to each one's own lattice, and take r²SCAN's correction for the mesh.", "search": "The potential found 7 forms and tried 38 paths between them. r²SCAN then made 7 relaxations, screened the saddles that could matter by single points, and made 7 climbing-image elastic bands, from bent starts. No saddle's vibrations were calculated. The search allows one vacancy, within 4.8 Å of the guest, and at most one host atom on a wrong site, so it leaves out clusters of vacancies. This is diffusion through the perfect lattice, while in a real film grain boundaries are often much faster.", "definitions": "The migration barrier is the highest saddle of the lowest path found on which the guest can travel without end, over the defect's lowest form. The pair has to travel as a whole, so the vacancy must also get round the guest, or leave it and come back. A binding energy is positive where the two attract. The activation energies are the highest saddle over the lone guest on its site, with and without the cost of making the vacancy, and hold at low temperature while few guests are paired. But where a vacancy costs less than the binding energy, most guests on these sites are paired in equilibrium, so the one with equilibrium vacancies counts from the pair, and equals the migration barrier. Clusters aren't allowed for. A guest that prefers another sort of site has to pay that difference too. A removed host atom goes to a reservoir at either of two limits. Each is where the host meets that pure element (body-centred cubic V; N₂ gas) or, if that comes first, where the other element's vacancies cost nothing. Each method has its own limits, which are named as in r²SCAN. These are outer bounds, which ignore antisites, the host's other compounds and any that the guest would form. A relaxation volume is by how much the defect would swell the crystal at a fixed shape (which the bulk modulus also assumes), and directions are on the conventional cell's three axes.", "known_errors": "Against measurements, the main method's activation energies with equilibrium vacancies, taken at a pure element's chemical potential or midway between the two and not at these records' narrower limits, were 51% off on average (2.25 eV, and at worst 101% too high, for Mo in MoSi₂) for 10 cases in TiC, ZrC, NbC, NiAl, MoSi₂, TiSi₂, CoSi₂ and TiN, and 9 were too high. That misses our mark for the values. The other functionals erred alike. The cell's size and the search's limits explain a part. The rest, which wasn't tested, is probably that real samples are off stoichiometry, and diffuse by clusters of defects or along boundaries. So diffusion in a real film may be many decades faster. The barrier wasn't checked apart from the other terms. In tests, a final mesh 1.6 times as dense moved 9 barriers by 0.01 eV on average (0.4% of their size, and 0.03 eV at most), and 21 vacancies' formation energies by 0.03 eV on average (1.4% of their size, and 0.13 eV at most). Cells of twice the size moved 14 barriers by 0.09 eV on average (3.0% of their size, and 0.39 eV at most), and 12 vacancies' formation energies by 0.07 eV on average (2.3% of their size, and 0.29 eV at most). VASP in our DFT code's place moved 7 barriers by 0.01 eV on average (0.3% of their size, and 0.02 eV at most), and 4 vacancies' formation energies by 0.01 eV on average (0.3% of their size, and 0.02 eV at most). The search can miss a lower path or form. Of 53 routes that a test searched again, twice as hard and with other potentials, 4 ended with a saddle or a resting form over 0.1 eV lower, and 2 with one that much higher, by up to 23% of the barrier. Binding energies are less sure in proportion. The denser mesh moved 7 of them by 0.03 eV on average (9% of their size, and 0.06 eV at most), and the larger cells moved 10 by 0.04 eV (10%, and 0.14 eV at most).", "host": {"name": "hexagonal VN", "structure": "WC type", "space_group": "P-6m2 (187)", "r²SCAN lattice constants, Å": [2.728, 2.728, 2.633], "r²SCAN bulk modulus, GPa": 359, "supercell": "128 sites, at least 10.53 Å from their images", "formation energy, eV per atom": {"r²SCAN": -1.35, "PBEsol": -1.38, "RPBE": -0.97, "optB86b-vdW": -1.37}, "r²SCAN mean Bader charges, e": {"V": 1.49, "N": -1.49}, "r²SCAN chemical potentials, in eV from the pure elements'": {"V-rich": {"V": 0.0, "N": -2.71}, "N-rich": {"V": -2.71, "N": 0.0}}}, "values": {"migration barrier, eV": {"r²SCAN": 2.24, "PBEsol": 2.42, "RPBE": 2.18, "optB86b-vdW": 2.32}, "vacancy's formation energy, eV": {"against pure V": {"r²SCAN": 4.66, "PBEsol": 4.79, "RPBE": 4.03, "optB86b-vdW": 4.69}, "V-rich": {"r²SCAN": 4.66, "PBEsol": 4.79, "RPBE": 4.03, "optB86b-vdW": 4.69}, "N-rich": {"r²SCAN": 1.95, "PBEsol": 2.03, "RPBE": 2.08, "optB86b-vdW": 1.96}}, "activation energy with equilibrium vacancies, eV": {"V-rich": {"r²SCAN": 6.8, "PBEsol": 7.19, "RPBE": 6.16, "optB86b-vdW": 6.98}, "N-rich": {"r²SCAN": 4.09, "PBEsol": 4.44, "RPBE": 4.22, "optB86b-vdW": 4.25}}, "binding energy of the lowest pair, eV": {"r²SCAN": 0.11, "PBEsol": 0.02, "RPBE": 0.04, "optB86b-vdW": 0.03}, "activation energy at a fixed concentration of vacancies, eV": {"r²SCAN": 2.14, "PBEsol": 2.4, "RPBE": 2.13, "optB86b-vdW": 2.29}, "r²SCAN binding energy of a pair 4.72 Å apart, partly with the quicker settings, eV": -0.06, "the path's highest hop that moves the guest": {"in which": "the guest moves 2.67 Å", "its top over the lowest pair, eV": {"r²SCAN": 1.77, "PBEsol": 2.18, "RPBE": 1.83, "optB86b-vdW": 2.04}}, "directions": "That barrier is for travel within the (0 0 1) plane or any equivalent. A vacancy that goes further than 4.8 Å from the guest wasn't tried, and might open more directions at that barrier.", "migration barrier in all three dimensions (an upper bound), eV": {"r²SCAN": 2.7, "PBEsol": 2.82, "RPBE": 2.59, "optB86b-vdW": 2.73}, "agreement": "r²SCAN, PBEsol, RPBE and optB86b-vdW put the migration barrier from 2.18 to 2.42 eV, a spread of 11% of r²SCAN's value."}, "rates": {"about": "Each is log₁₀ of a rate in s⁻¹, as ν exp(−E/kT) with that functional's energy. ν is 5.5 THz, the frequency in a sine-shaped well of the limiting hop's r²SCAN height, length and mass. That leaves out the entropy and the number of equivalent hops, which can add two or more decades, and an error of 0.1 eV is 0.75 decades at 400 °C.", "one pair's passages over the highest saddle": {"100 °C": {"r²SCAN": -17.6, "PBEsol": -19.9, "RPBE": -16.6, "optB86b-vdW": -18.6}, "400 °C": {"r²SCAN": -4.1, "PBEsol": -5.4, "RPBE": -3.5, "optB86b-vdW": -4.6}, "800 °C": {"r²SCAN": 2.2, "PBEsol": 1.4, "RPBE": 2.5, "optB86b-vdW": 1.9}}}, "the lowest form, in r²SCAN": {"form": "The guest is on a site of V, 0.04 Å from its centre. Empty site: V (2.7 Å from the guest).", "guest's nearest atoms' distances, Å": {"N": [2.07, 2.07, 2.12, 2.12, 2.13, 2.13], "V": [2.61, 2.61, 2.63]}, "guest's Bader charge, e": 1.08, "guest's Bader volume, Å³": 8.8, "guest's moment, μB": 2.88, "relaxation volume, Å³": -1.5, "guest's moment in the other methods, μB": {"PBEsol": 1.86, "RPBE": 2.36, "optB86b-vdW": 2.04}, "atoms around the guest (x y z from it, Å)": "N 1.30 -0.81 1.39; N 1.30 -0.81 -1.39; N -1.45 -0.78 -1.35; N -1.45 -0.78 1.35; N -0.02 1.65 1.34; N -0.02 1.65 -1.34; V -0.04 0.02 2.61; V -0.03 0.02 -2.61; V 1.33 -2.26 0.00; V -1.40 -2.32 0.00; V 1.36 2.38 0.00; V -1.37 2.39 0.00; V -2.76 0.02 0.00; N -0.03 -3.12 -1.31; N -0.03 -3.12 1.31; N -2.76 1.60 -1.31; N -2.76 1.60 1.31; N 2.69 1.69 1.37; N 2.69 1.69 -1.37"}, "the highest saddle, in r²SCAN": {"on a hop in which": "an atom of V moves 2.61 Å", "that atom's nearest atoms' distances, Å": {"N": [1.84, 1.84, 2.2, 2.2, 2.37, 2.37], "V": [2.26]}, "guest's nearest atoms' distances, Å": {"N": [2.1, 2.1, 2.1, 2.1, 2.11, 2.11], "V": [2.62, 2.62, 2.69, 2.71, 2.71, 2.73]}, "guest's Bader charge, e": 1.09, "guest's Bader volume, Å³": 8.9, "guest's moment, μB": 2.89, "relaxation volume, Å³": 1.2, "guest's moment in the other methods, μB": {"PBEsol": 1.78, "RPBE": 2.31, "optB86b-vdW": 1.97}, "atoms around the guest (x y z from it, Å)": "N 1.33 -0.77 1.43; N 1.33 -0.77 -1.43; N 0.02 1.62 1.34; N 0.02 1.62 -1.34; N -1.40 -0.83 1.34; N -1.40 -0.83 -1.34; V 0.00 -0.01 2.62; V 0.00 -0.01 -2.62; V 2.25 -1.47 0.00; V -1.33 2.36 0.00; V -2.71 -0.03 0.00; V 1.41 2.34 0.00; V -1.32 -2.39 0.00; N -2.71 1.56 -1.31; N -2.71 1.56 1.31; N 2.74 1.64 -1.37; N 2.74 1.64 1.37; N -0.05 -3.20 -1.38; N -0.05 -3.20 1.38"}, "path": {"about": "Energies here are r²SCAN's with the quicker settings, over form A, which is the lowest with the final ones. These hops can be repeated without end, and each round advances the guest by 2.36 Å along [1 -1 0] on average.", "forms": {"A": {"energy, eV": 0.0, "form": "The guest is on a site of V, 0.04 Å from its centre. Empty site: V (2.7 Å from the guest)."}, "B": {"energy, eV": 1.99, "form": "The guest is on a site of V, 0.28 Å from its centre. Empty or shared sites: V (3.0 Å from the guest), V (3.0 Å from the guest). An atom of V (2.2 Å from the guest) lies off the sites, 1.89 Å from an atom of N."}}, "hops": [{"from": "A", "to": "B", "in which": "an atom of V moves 1.4 Å", "top, eV": 2.08}, {"from": "B", "to": "A", "in which": "an atom of V moves 1.4 Å", "top, eV": 2.08}, {"from": "A", "to": "A", "in which": "an atom of V moves 2.61 Å", "top, eV": 2.2}, {"from": "A", "to": "A", "in which": "the guest moves 2.67 Å", "top, eV": 1.76}]}, "run_times": ["r²SCAN relaxation of the perfect supercell, in our DFT code (128 atoms): 50 s on 16 vCPUs (AMD EPYC).", "r²SCAN single points at the full cutoff, on the fine mesh with a search for lower electronic states, and on the coarse mesh, in our DFT code, 2 runs (127 to 128 atoms): 379 to 614 s each on 32 vCPUs (AMD EPYC).", "single points in PBEsol, RPBE, optB86b-vdW, in our DFT code, 2 runs (127 to 128 atoms): 97 to 128 s each on 8 vCPUs (AMD EPYC).", "relaxations of a reference crystal or molecule in each functional, in our DFT code, 8 runs (1 to 2 atoms): 8 to 26 s each on 8 vCPUs (AMD EPYC).", "a search for forms and paths with the learned potential PET-OMat-S 1.0, which only proposes structures (127 atoms): 356 s on 8 vCPUs (Intel Xeon).", "a stretch of the search for the lowest path, which is many r²SCAN relaxations and elastic bands, in our DFT code (127 atoms): 520 s on one H100.", "r²SCAN single points at the full cutoff, on the fine mesh with a search for lower electronic states, and on the coarse mesh, in our DFT code, 6 runs (127 to 128 atoms): 33 to 97 s each on one H100.", "single points in PBEsol, RPBE, optB86b-vdW, in our DFT code, 2 runs (127 to 128 atoms): 24 to 147 s each on one H100.", "a search for single sites' forms with the learned potential PET-OMat-S 1.0, which only proposes structures, 2 runs (127 to 128 atoms): 97 to 734 s each on 4 vCPUs (AMD EPYC).", "r²SCAN relaxations of one site, in our DFT code, 2 runs (127 to 128 atoms): 66 to 362 s each on 8 vCPUs (AMD EPYC, Intel Xeon 6975P-C)."]}